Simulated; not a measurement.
{"formula": "La2Ir3PdSn4", "space_group": "P-4m2", "property": "relaxed structure and formation energy", "method": {"name": "r²SCAN", "program": "dft", "known_error": "On alloys and other crystals with few anions or none in our tests, it missed measured formation enthalpies by 0.05 eV per atom and volumes by 1.5% on average. Its competing phases and elements may have used any of our builds. Put on one zero, their energies agreed within 0.13 meV per atom in nine of ten, but about one magnetic run in fifty ended in another state."}, "notes": ["A learned potential took the relaxation's first steps, and DFT finished it. No distortion of lower symmetry was looked for, except any that an order of spins or orbitals brings, so the crystal may be unstable against one.", "The values with spin–orbit coupling rest on a further run, with no atom moved. All the others leave it out.", "The hull is built from a list of measured and predicted phases of these elements, in the same method. Most of those were relaxed by a learned potential and then loosely by DFT, which in a few left the potential's cell as it was.", "In our tests the cohesive energies of 22 transition metals missed by 0.4 eV per atom on average, and a compound carries its elements' errors in proportion.", "The states at the Fermi level are averaged over about 0.1 eV.", "A label such as Ir1 counts that element's sites, in the structure's order.", "The formation energy is relative to double hcp La, fcc Ir, fcc Pd (ferromagnetic in r²SCAN, unlike the real metal; the moments lower that metal by about 10 meV per Pd atom) and grey Sn.", "Our list of phases has no other structure of this formula, so none was compared.", "r²SCAN puts grey tin, the reference for Sn, about 0.1 eV per atom too far below white tin, the metal (against the real difference in Mehl et al., arXiv:2010.07168). So a metal's formation energy can be about 0.1 eV too high for each Sn atom, as our fit to measured intermetallics also finds, with a wide scatter. That changes its energy above the hull only where elemental Sn is a competing phase."], "values": {"formation_energy_eV_per_atom": -0.721, "energy_above_hull_meV_per_atom": 14, "cohesive_energy_eV_per_atom": 5.36, "band_gap_eV": 0.0, "states_at_fermi_level_per_eV_per_atom": 0.64, "unenhanced_sommerfeld_coefficient_mJ_per_K2_per_mol_of_atoms": 1.5, "density_g_per_cm3": 10.73, "volume_Å3_per_atom": 22.22, "magnetic_order": "none", "formation_energy_with_spin_orbit_eV_per_atom": -0.713, "band_gap_with_spin_orbit_eV": 0.0, "states_at_fermi_level_with_spin_orbit_per_eV_per_atom": 0.67, "dimensions_of_bonding": 3, "is_polar": false, "nearest_neighbours_Å": {"Ir–Sn": 2.58, "Pd–Sn": 2.65, "La–Ir": 3.46}, "neighbours": {"La": "6 Ir (4 at 3.46 and 2 at 3.53 Å), 8 Sn at 3.49 Å and 2 Pd at 3.53 Å [1 more Sn at 4.05 Å]", "Ir1": "4 Sn at 2.65 Å, 4 Pd at 3.23 Å and 4 La at 3.53 Å", "Ir2": "5 Sn (1 at 2.58 and 4 at 2.67 Å) and 4 La at 3.46 Å", "Pd": "4 Sn at 2.65 Å, 4 Ir at 3.23 Å and 4 La at 3.53 Å", "Sn1 and Sn2": "4 Ir at 2.67 Å, 4 Sn at 3.23 Å and 4 La at 3.49 Å [distorted cuboctahedron]", "Sn3": "3 Ir (1 at 2.58 and 2 at 2.65 Å), 2 Pd at 2.65 Å and 4 La at 3.49 Å [1 more La at 4.05 Å]"}, "lowest_mixture_of_other_formulas": [{"formula": "LaIr2Sn2", "space_group": "P4/nmm", "share_of_atoms": 0.5, "formation_energy_eV_per_atom": -0.68, "structure_is_by_analogy": true}, {"formula": "LaIrPdSn2", "space_group": "P2_1/m", "share_of_atoms": 0.5, "formation_energy_eV_per_atom": -0.792, "structure_is_from": "OQMD"}], "energy_above_that_mixture_meV_per_atom": 14}, "structure": {"cell": {"a": 4.562, "c": 10.675}, "sites": [["La", "2g", 0, 0.5, 0.2521], ["Ir", "1a", 0, 0, 0], ["Ir", "2g", 0, 0.5, 0.6308], ["Pd", "1b", 0.5, 0.5, 0], ["Sn", "1c", 0.5, 0.5, 0.5], ["Sn", "1d", 0, 0, 0.5], ["Sn", "2g", 0, 0.5, 0.8728]], "relaxed_in": "r²SCAN", "before_relaxation": {"source": "a calculated one from the Alexandria database", "space_group": "P-4m2", "cell": {"a": 4.575, "c": 10.788}, "sites": [["La", "2g", 0, 0.5, 0.253], ["Ir", "1a", 0, 0, 0], ["Ir", "2g", 0, 0.5, 0.6305], ["Pd", "1b", 0.5, 0.5, 0], ["Sn", "1c", 0.5, 0.5, 0.5], ["Sn", "1d", 0, 0, 0.5], ["Sn", "2g", 0, 0.5, 0.8716]]}}, "notes_on_the_results": {"notes": ["No lower state came from starting with parallel or opposed spins."]}, "run_times": {"relaxation_and_ground_state": ["The learned potential PET-MAD, first guess at the structure, which DFT may not use (10 atoms): 19 s on 4 vCPUs (AMD EPYC).", "r²SCAN single point, 8 runs: from 19 s (10 atoms, 75 k-points, spin-polarised) to 68 s (20 atoms, 72 k-points, spin-polarised, light settings) on 4 vCPUs (AMD EPYC), summing to 4.8 min.", "r²SCAN single point (20 atoms, 72 k-points, spin-polarised, light settings): 27 s on 16 vCPUs (AMD EPYC).", "r²SCAN relaxation (10 atoms, 192 k-points, 6 steps): 14 s on 16 vCPUs (AMD EPYC).", "r²SCAN single point with band energies (10 atoms, 196 k-points, bands at 121 k-points): 14 s on 16 vCPUs (AMD EPYC).", "r²SCAN single point with density of states (10 atoms, 147 k-points, 1,176-point k-mesh for the density of states): 15 s on 16 vCPUs (AMD EPYC).", "r²SCAN+SOC single point with density of states (10 atoms, 147 k-points, 1,176-point k-mesh for the density of states): 49 s on 16 vCPUs (AMD EPYC).", "Together these used 52 vCPU-minutes."]}}